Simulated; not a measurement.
{"formula": "Ba2La2Se5", "space_group": "Cmce", "property": "band gap", "method": {"name": "HSE06, without phonons or spin–orbit coupling, but for the values that name the coupling", "program": "dft", "known_error": "In our tests on 150 semiconductors to which it gave 1 to 4 eV, HSE06 missed the measured gap by 0.3 eV on average, and was up to about 1 eV too narrow in ionic ones."}, "notes": ["The change that spin–orbit coupling makes to the gap is from HSE06 made self-consistent with it.", "In our tests on 16 gaps under 4 eV, HSE06 with the coupling was 0.2 eV narrower than measured on average, and it can be 1 eV narrower in an ionic crystal.", "Coordinates of k are in the reciprocal axes of the conventional cell."], "values": {"band_gap_eV": 2.13, "gap_type": "indirect, but nearly direct", "valence_top_at": "Γ", "conduction_bottom_at": "zone-boundary point k = (1, 0, 0)", "least_direct_gap_eV": 2.15, "least_direct_gap_at": "zone-boundary point k = (1, 0, 0)", "band_gap_with_spin_orbit_eV": 1.99, "least_direct_gap_with_spin_orbit_eV": 2.02}, "structure": {"cell": {"a": 15.768, "b": 8.296, "c": 8.306}, "sites": [["Ba", "8d", 0.2, 0, 0], ["La", "8f", 0, 0.1594, 0.3401], ["Se", "4a", 0, 0, 0], ["Se", "16g", 0.1266, 0.1526, 0.6508]], "relaxed_in": "r²SCAN+rVV10", "starting_structure": "a calculated one from the Alexandria database"}, "ground_state": {"method": "r²SCAN+rVV10", "program": "dft", "energy_above_hull_meV_per_atom": 6, "band_gap_eV": 1.73, "magnetic_order": "none"}, "run_times": {"this_property": ["HSE06 single point with band energies, 2 runs (18 atoms): 27 s (8 k-points, bands at 4 k-points) and 48 s (3×3×3 k-mesh, bands at 6 k-points) on 16 vCPUs (AMD EPYC).", "r²SCAN+SOC single point with band energies (18 atoms, 3×3×3 k-mesh, with a search for the band edges over many further k-points): 38 s on 16 vCPUs (AMD EPYC).", "HSE06+SOC single point (18 atoms, 8 k-points): 89 s on 32 vCPUs (AMD EPYC).", "r²SCAN single point, 2 runs (18 atoms): 17 s (3×3×3 k-mesh) and 35 s (90 k-points) on 4 vCPUs (AMD EPYC).", "r²SCAN single point with band energies, 2 runs (18 atoms, 3×3×3 k-mesh): 11 s (bands at 18 k-points) and 18 s (bands at 47 k-points) on 16 vCPUs (AMD EPYC).", "Together these used 89 vCPU-minutes."]}}